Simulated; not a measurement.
{"formula": "Ca2Zn3", "space_group": "Immm", "property": "electric field gradients and quadrupole couplings", "method": {"name": "r²SCAN", "program": "dft", "known_error": "In our tests on 74 crystals, 83 quadrupole couplings of various elements lay typically 10% from the measured ones, and within 25% four times in five, though small ones can be far off."}, "notes": ["The gradients are for atoms at rest. Vzz is the tensor's principal value of largest size. A coupling is the size of eQVzz/h, for the isotope's tabulated quadrupole moment Q (Stone, IAEA, INDC(NDS)-0833, 2021). A site's number counts its element's sites in the structure's order."], "caution": "Some of these results are doubtful; see the notes after them.", "structure": {"cell": {"a": 4.436, "b": 5.35, "c": 9.431}, "sites": [["Ca", "4i", 0, 0, 0.3074], ["Zn", "2b", 0, 0.5, 0.5], ["Zn", "4g", 0, 0.2519, 0]], "relaxed_in": "r²SCAN", "starting_structure": "a calculated one from the Alexandria database"}, "values": {"sites": {"Ca": {"Vzz_1e21_V_per_m2": -0.89, "asymmetry": 0.95, "isotope": "43Ca", "quadrupole_coupling_size_MHz": 0.874, "highest_NQR_line_MHz": 0.169}, "Zn1": {"Vzz_1e21_V_per_m2": 4.37, "asymmetry": 0.35, "Vzz_axis": "along c", "isotope": "67Zn", "quadrupole_coupling_size_MHz": 12.9, "highest_NQR_line_MHz": 3.78}, "Zn2": {"Vzz_1e21_V_per_m2": 3.29, "asymmetry": 0.82, "Vzz_axis": "along c", "isotope": "67Zn", "quadrupole_coupling_size_MHz": 9.69, "highest_NQR_line_MHz": 2.64}}}, "ground_state": {"method": "r²SCAN", "program": "dft", "energy_above_hull_meV_per_atom": 4, "magnetic_order": "none"}, "notes_on_the_results": {"notes": ["At Ca, a coarser mesh of k-points may change the gradient by up to a quarter, or by 0.04 × 10²¹ V/m² where it is small.", "Where the asymmetry is near 1, Vzz's sign and axis say little."]}, "run_times": {"this_property": ["r²SCAN single point with electric field gradients (5 atoms, 3,645 k-points): 14 s on 16 vCPUs (AMD EPYC).", "r²SCAN single point with electric field gradients (5 atoms, 1,944 k-points): 26 s on 4 vCPUs (AMD EPYC).", "Together these used 5.5 vCPU-minutes."]}}